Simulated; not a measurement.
{"formula": "Ni2Cu3Zn3", "space_group": "P-62m", "property": "orbital make-up of the electronic states", "method": {"name": "r²SCAN, with Löwdin's projections of the states", "program": "our DFT code", "known_error": "In our tests on 61 crystals, our DFT code and VASP agreed within 0.05 eV on a centre and 1 point on a share nine times in ten, but another choice of orbitals often changes a share by 10 to 60% of itself, and typically moves a centre by 0.1 eV, or by 0.3 for an early metal's d and 0.7 for a metal's p."}, "notes": ["Our DFT code projects the states on free atoms' orbitals, made orthogonal by Löwdin's method, and our own script averages over energy, so counts and shares are approximate.", "A shell's centre is the mean energy of the middle 80% of its filled states, over all its element's atoms, and its marks are the means around their 10% and 90% points. Its count includes its share of the bonds, so a formally empty shell has one too.", "In our tests against measurement (in arXiv:1505.05245 and arXiv:2007.11150), r²SCAN put the d states of Zn and Cd 1.6 to 3.2 eV too high.", "Energies are from the Fermi level, and states are counted down to −12 eV, or −17 for Zn 3d. A shell may have gaps between its marks, so its centre is a mean and needn't be a level. Weight in a distant band can pull a mark far out, and the centre too.", "Densities of states are of both spins, and are converged to about 5%, except beside narrow peaks and in dips. Those at the Fermi level are averaged over about 0.1 eV, so beside a steep edge they take in its tail."], "caution": "Some of these results are doubtful; see the notes after them.", "values": {"filled_shells": {"Ni 3d": {"electrons_per_atom": 9.1, "centre_eV": -1.68, "lower_mark_eV": -3.5, "upper_mark_eV": -0.8}, "Cu 3d": {"electrons_per_atom": 9.8, "centre_eV": -2.97, "lower_mark_eV": -4.0, "upper_mark_eV": -1.9}, "Zn 3d": {"electrons_per_atom": 10.0, "centre_eV": -7.44, "lower_mark_eV": -7.9, "upper_mark_eV": -6.8}}, "states_at_the_fermi_level_per_eV_per_atom": 0.33, "mean_states_per_eV_per_atom_in_ranges_from_the_fermi_level": {"−1.5 to 0 eV": 1.04, "−0.3 to 0 eV": 0.37, "0 to 0.3 eV": 0.28, "0 to 1.5 eV": 0.28}, "shares_at_the_fermi_level_percent": {"Ni 3d": 32, "Cu 3d": 10, "Zn 3d": 1, "the rest": 57}, "states_at_the_fermi_level_per_eV_per_atom_of_its_element": {"Ni 3d": 0.42, "Cu 3d": 0.084, "Zn 3d": 0.011}}, "structure": {"cell": {"a": 6.568, "c": 2.597}, "sites": [["Ni", "2c", "1/3", "2/3", 0], ["Cu", "3f", 0.2337, 0, 0], ["Zn", "3g", 0.6107, 0, 0.5]], "relaxed_in": "r²SCAN", "starting_structure": "a calculated one from the Alexandria database"}, "ground_state": {"method": "r²SCAN", "program": "our DFT code", "energy_above_hull_meV_per_atom": 100, "magnetic_order": "none"}, "notes_on_the_results": {"notes": ["Within 1.5 eV of the Fermi level the density of states, per eV and atom and averaged over about 0.1 eV, is highest (2.10) at −1.15 eV. It stays above half of that from −2.73 to −0.88 eV, which reaches beyond those 1.5 eV. Within 1.5 eV of the Fermi level it is lowest (0.17) at the upper end of that range.", "The rest of the states lies in shells that aren't named, such as most elements' outer s, or in no orbital, as between the atoms. At the Fermi level it is so large that the named shells are a poor description. Most metals' empty p shells aren't projected on, so their neighbours' counts and shares take in part of that weight.", "The remaining notes are on the crystal's structure and ground state.", "Another structure of this formula, one from Alexandria in space group Pmmm, lies 76 meV per atom below the crystal."]}, "run_times": {"this_property": ["Our DFT code, r²SCAN single point with density of states (8 atoms, 504 k-points, 3,600-point k-mesh for the density of states): 1.8 min on 4 vCPUs (Intel Xeon)."]}}